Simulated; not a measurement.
{"film": "amorphous In–Zn oxide (In:Zn = 1:5)", "defect": "an added water molecule", "series": "Water molecules in amorphous In–Zn oxide (In:Zn = 1:5), from site to site", "method": "Plane-wave PAW DFT in our DFT code, at the one k-point (¼, ¼, ¼) and at the film's own fixed lattice. r²SCAN found the structures, with the middle of a smooth cutoff at 330 eV in the searches and then at 540 eV. HSE06, DD-PBE0 and HISS are single points at those structures, at 510 eV. DD-PBE0 has 1/ε∞ = 0.253 of exact exchange, by the film's calculated ε∞, and HISS is a double range-separated hybrid. An even number of electrons was relaxed without spin, and then tested for a lower magnetic state in r²SCAN, but not in the hybrids. \"HSE06, relaxed\" is no single point, but has each structure converged again in HSE06. At each charge DFT relaxed starting structures about the site. Where a first round of those gave a form of the wanted sort, with an even number of electrons, a learned potential proposed more. The lowest form of that sort was taken, which needn't be the lowest in the cell. Where hops were searched, it then settled, step by step, into any lower minimum that it reaches with its charge kept, either over less than 0.2 eV or, if that minimum is no hop away, by a way no higher than its lowest hop. The film wasn't annealed about it. Only the neutral molecule was searched, whole or split into two hydroxyls. For those, each H in turn was also tried on every O within 6 Å of the chosen one, so they needn't be neighbours. The first starts lay within about 3.5 Å of the chosen O, and were followed wherever they relaxed to. No dispersion correction was added, which would lower a molecule's energy in the film. Its turning and rattling are treated as harmonic vibrations, which is crude in a wide void. A formation energy counts from the free molecule at rest. The edges are from a 2×2×2 mesh through Γ. Electrons that spread over more than a quarter of the atoms are the band's, and give no value. Atoms' charges and spins, lengths and harmonic wavenumbers are r²SCAN's, the last with all but the defect's own atoms held. A free energy adds the ideal gases, those atoms' modes and an O₂'s spin states, less the chosen O's three modes for each O of the film that those atoms include or replace, and no other change in the film's vibrations or edges. To see whether the glass itself had relaxed, each of r²SCAN's forms was undone and relaxed, which can miss a gain. A form one hop away wasn't, and may include one. It's the end of a hop that was recorded, and others may end lower. In, Ga and Zn count as bonded to O, F or N within 2.65, 2.35 and 2.5 Å, and to Cl within 0.35 more. Two anions are bonded within 2.1 Å, or 2.3 with Cl. A metal's count of O leaves out an added O₂. Its bond to O is broken or made if it passes that length by 0.15 Å on both sides. Coordinates are in Å from the middle of the defect's anions, or from the O that has most of a lone hole, as are a form's distances to the chosen site and to other forms. The film's change leaves out any atom that is added or taken out, with its bonds.", "film's_making": "The film is modelled by 6 cubic, periodic and stoichiometric cells of 150 atoms, with no surface and no hydrogen of their own. A learned potential cooled each from a melt, at 30 K/ps from 1,900 to 700 K, at no pressure. Most compositions were cooled more slowly, but those like this one then tend to crystallise. 2 more of this film's cells were dropped for beginning to crystallise. r²SCAN relaxed the cells to zero pressure, though a cube keeps a shear stress of about 1 GPa, and aged them: it put a vacancy (neutral, and +2) or a proton at each O, or a hydride beside each metal atom, relaxed, undid that and relaxed again, and kept any form that was over 0.04 eV lower with no O–O or metal–metal bond. A wider search can still find lower ones. A sputtered or ALD film isn't made so, and its structure may differ.", "known_errors": "At 30 sites of ten such defects in three compositions, r²SCAN's search was repeated with up to twice the starts and other random shakes. Of their 55 forms, 51 kept their energy within 0.05 eV. The other four differed by 0.3 to 0.5 eV (20 to 35% of r²SCAN's mean gap), two each way, so a search can miss a lower form. In cells four times as large, relaxed again in r²SCAN at the lower cutoff and with no new search, 55 formation energies moved by 0.13 eV, and 39 levels by 0.12 (root mean squares; both about 9% of that gap). Those of charged added O, of two holes and of two trapped electrons moved by up to 0.5. At the same structures, 16 r²SCAN levels differed in VASP by 0.04 eV, and 47 formation energies by 0.08 (root mean squares; 3 and 6% of that gap).", "lab_check": "No energy or level of this defect in an amorphous film was compared with a measurement, so those and their trends with composition are unchecked. In crystals, the enthalpies of making Zn(OH)₂, GaOOH and In(OH)₃ from their metals' oxides and water vapour were compared with measured ones, at 298 K and with r²SCAN's harmonic modes. HSE06's were 20% off (0.14 eV for each H₂O; a root mean square), within our bar of 0.2 eV, DD-PBE0's 19%, HISS's 18% and r²SCAN's 6%. HSE06's changes between metals were off by 97% of the measured changes (0.2 eV), which misses our bar of 50%, mostly as it binds GaOOH's water too weakly. The other hybrids' were about as far off, and r²SCAN's by 25%.", "cell": {"atoms": "In12 Zn60 O78", "side_Å": 12.24, "film's_density_g/cm³": 5.92}, "site": "cell 3, site 132, an O that was chosen beside its cell's widest void", "cell's_gap_eV": {"r²SCAN": 0.87, "HSE06": 1.99, "DD-PBE0": 2.71, "HISS": 2.87, "HSE06, relaxed": 2.01}, "charges": [{"charge": "0", "starting_structures": "169", "it_is": "two hydroxyls", "its_anions": [{"atom": "O", "its_metals_(and_how_many_O_each_has)": "Zn at 1.94 Å (4 O), Zn at 2.08 Å (4 O), Zn at 2.12 Å (4 O)", "Bader_charge_e": -1.3}, {"atom": "O", "its_metals_(and_how_many_O_each_has)": "Zn at 1.95 Å (4 O), Zn at 1.99 Å (4 O), Zn at 2.44 Å (5 O)", "Bader_charge_e": -1.29}], "hydrogen": [{"nearest_O_Å": 0.979, "next_O_Å": 1.88, "between_those_O_Å": 2.85, "nearest_O's_metals": "Zn at 1.95 Å (4 O), Zn at 1.99 Å (4 O), Zn at 2.44 Å (5 O)", "other_H_Å": 7.883, "Bader_charge_e": 0.59}, {"nearest_O_Å": 1.017, "next_O_Å": 1.59, "between_those_O_Å": 2.59, "nearest_O's_metals": "Zn at 1.94 Å (4 O), Zn at 2.08 Å (4 O), Zn at 2.12 Å (4 O)", "other_H_Å": 7.883, "Bader_charge_e": 0.63}], "from_the_chosen_site_Å": 2.44, "film's_change": {"furthest_move": "O by 1.54 Å", "move_over_0.5_Å": "3 O and 7 Zn", "bonds_broken": "9 Zn–O", "bonds_made": "1 In–O and 6 Zn–O"}, "atoms_within_3.5_Å_xyz": "O 0.10 -0.76 -0.10; Zn 1.70 0.24 0.47; Zn -1.29 -0.36 1.30; Zn -0.68 -0.46 -1.86; O -1.67 1.36 0.34; O 0.97 0.94 2.18; Zn -0.20 -2.63 -0.27; Zn -0.54 2.57 -0.68; O -0.43 1.46 -2.34; O 2.43 0.99 -1.18; O -0.52 -1.53 2.77; O -2.61 -0.63 -1.93; H 2.55 -0.24 -2.17; Zn -2.94 1.18 -1.15; O -0.45 -2.49 -2.31; O 2.93 -0.98 1.51; O -3.03 -1.40 1.03", "its_own_atoms'_wavenumbers_cm⁻¹": [3426, 2675, 1233, 1039, 1030, 757, 519, 472, 351, 321, 286, 184], "formation_energy_eV": {"r²SCAN": -1.28, "HSE06": -1.14, "DD-PBE0": -1.17, "HISS": -1.62, "HSE06, relaxed": -1.14}, "to_add_for_a_free_energy_eV": {"against": "0.01 bar of H₂O"}, "lowest_form_of_the_other_sort": {"it_is": "a whole molecule", "its_anions": [{"atom": "O", "its_metals_(and_how_many_O_each_has)": "Zn at 1.97 Å (4 O)", "Bader_charge_e": -1.3}], "hydrogen": [{"nearest_O_Å": 0.983, "next_O_Å": 1.73, "between_those_O_Å": 2.71, "nearest_O's_metals": "Zn at 1.97 Å (4 O)", "other_H_Å": 1.66, "Bader_charge_e": 0.62}, {"nearest_O_Å": 1.047, "next_O_Å": 1.4, "between_those_O_Å": 2.43, "nearest_O's_metals": "Zn at 1.97 Å (4 O)", "other_H_Å": 1.66, "Bader_charge_e": 0.63}], "from_the_chosen_site_Å": 3.02, "film's_change": {"furthest_move": "O by 1.26 Å", "move_over_0.5_Å": "6 O and 1 Zn", "bonds_broken": "1 In–O and 5 Zn–O", "bonds_made": "1 In–O and 5 Zn–O"}, "its_own_atoms'_wavenumbers_cm⁻¹": [3302, 2152, 1637, 1194, 1000, 612, 470, 287, 134], "formation_energy_eV": {"r²SCAN": -0.43, "HSE06": -0.22, "DD-PBE0": -0.24, "HISS": -0.48, "HSE06, relaxed": -0.22}, "to_add_for_a_free_energy_eV": {"against": "0.01 bar of H₂O"}}}], "two_hydroxyls_over_the_whole_molecule_eV": {"r²SCAN": -0.85, "HSE06": -0.91, "DD-PBE0": -0.92, "HISS": -1.14, "HSE06, relaxed": -0.92}, "notes": ["At charge 0, the film doesn't go back once the defect is undone, but in r²SCAN stays 0.06 eV over where it began.", "In the form of the other sort, the film doesn't go back once the defect is undone, but in r²SCAN stays 0.20 eV over where it began."], "note_on_the_runs": "A run of rough relaxations has up to four, with the time of all and the steps of the longest.", "run_times": ["rough r²SCAN relaxations of a search, in our DFT code, 49 runs (150 to 153 atoms): 36 to 2,371 s each on 4 vCPUs (AMD EPYC, Intel Xeon).", "relaxations with a learned potential, and not DFT (153 atoms): 7 s on one shared H100.", "r²SCAN relaxation and single point, in our DFT code, 5 runs (150 to 153 atoms): 149 to 358 s each on 8 vCPUs (AMD EPYC, Intel Xeon).", "single points in HSE06, DD-PBE0, HISS, with the search for lower states, in our DFT code, 3 runs (150 to 153 atoms): 36 to 59 s each on one H100.", "HSE06 relaxation and single point, in our DFT code, 3 runs (150 to 153 atoms): 21 to 38 s each on one H100.", "r²SCAN force constants by finite differences, in our DFT code, 3 runs (150 to 153 atoms): 156 to 1,512 s each on 8 vCPUs (AMD EPYC, Intel Xeon).", "the molecule H₂O in each method, with its modes, in our DFT code (3 atoms): 249 s on 8 vCPUs (AMD EPYC).", "single points in r²SCAN, HSE06, DD-PBE0, HISS, with the search for lower states, in our DFT code (150 atoms): 119 s on one H100.", "single points in HSE06, with the search for lower states, in our DFT code (150 atoms): 34 s on one H100."]}